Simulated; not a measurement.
{"material": "amorphous Hf₆₄Sc₂₈Al₈ oxynitride with 22% N", "nominal_atomic_percent": {"Al": 3.03, "Hf": 24.25, "N": 13.67, "O": 48.45, "Sc": 10.61}, "how_its_cells_were_made": "The learned potential PET-MAD-S 1.6 cooled 6 melts of about 101 atoms (starting temperature 4300 to 4500 K) at 95 to 290 K/ps, with its pressure corrected to DFT's, to 45% of their starting temperature, and then to 300 K in a few ps. VASP, in r²SCAN+rVV10 without spin, then relaxed each glass's atoms and volume at 0 K. Springs kept the hot anions from pairing. So fast a quench leaves more disorder than a real glass has, and the composition may really crystallise or unmix.", "cell": "Number 2 of 6. One cell's values scatter about the glass's.", "atoms_in_the_cell": {"Al": 3, "Hf": 25, "N": 14, "O": 50, "Sc": 11}, "structure": {"method": "A learned potential's quench, last relaxed in r²SCAN+rVV10 by our DFT code.", "cubic_cell_side_angstrom": 10.847, "positions_angstrom": {"Al": [[6.98, 8.42, 10.02], [7.06, 9.5, 1.69], [3.77, 1.52, 3.45]], "Hf": [[2.85, 7.7, 6.72], [3.91, 7.52, 0.75], [1.23, 10.75, 3.53], [6.88, 6.46, 2.77], [0.85, 3.2, 3.82], [8.81, 7.31, 7.14], [9.06, 10.34, 9.39], [6.77, 2.41, 8.53], [6.28, 5.12, 10.26], [0.67, 5.21, 7.47], [10.54, 7.35, 4.32], [0.94, 2.22, 8.15], [4.01, 4.28, 1.8], [0.65, 7.94, 9.53], [3.33, 3.8, 5.64], [10.14, 9.32, 1.36], [9.13, 6.19, 10.43], [5.67, 9.59, 7.28], [5.9, 6.21, 6.05], [2.74, 6.48, 3.58], [4.67, 9.02, 4.1], [7.87, 9.35, 4.58], [3.71, 2.47, 9.57], [6.53, 1.39, 5.38], [3.79, 5.39, 8.39]], "N": [[4.61, 7.15, 7.61], [6.43, 8.44, 3.19], [8.63, 10.01, 2.74], [8.82, 6.63, 3.55], [2.06, 1.71, 2.97], [10.59, 7.3, 0.45], [9.57, 8.65, 5.65], [3.05, 4.34, 3.75], [5.18, 3.82, 8.99], [8.33, 9.28, 0.17], [6.03, 10.26, 5.21], [5.62, 8.61, 0.37], [2.31, 3.78, 8.4], [6.54, 5.27, 4.34]], "O": [[0.43, 3.41, 1.89], [5.91, 4.04, 1.0], [3.83, 9.46, 6.23], [4.82, 4.62, 6.64], [7.84, 3.96, 9.62], [2.69, 1.07, 8.09], [9.82, 8.78, 8.29], [7.21, 9.59, 8.66], [5.62, 1.58, 10.13], [1.6, 9.05, 7.84], [4.35, 1.98, 5.13], [5.76, 0.93, 7.38], [1.45, 10.62, 5.55], [2.36, 5.56, 6.29], [4.39, 5.97, 10.3], [10.29, 6.09, 6.06], [10.69, 1.26, 4.2], [10.19, 6.36, 8.63], [1.65, 2.68, 5.83], [6.09, 0.14, 1.59], [0.1, 9.88, 10.22], [4.79, 6.15, 2.2], [6.99, 8.1, 6.36], [8.55, 2.09, 1.29], [2.45, 8.44, 10.48], [4.42, 9.94, 8.92], [1.73, 7.72, 4.98], [2.45, 5.92, 1.49], [8.37, 1.38, 9.33], [1.91, 6.58, 8.49], [10.4, 0.72, 7.5], [3.46, 10.67, 3.84], [10.41, 3.51, 7.49], [0.36, 1.99, 10.02], [0.4, 8.83, 3.01], [7.48, 6.89, 9.25], [4.66, 2.41, 2.34], [0.75, 5.69, 3.49], [3.08, 0.68, 10.79], [2.95, 3.31, 0.34], [9.76, 3.47, 4.6], [3.36, 8.27, 2.6], [7.1, 1.99, 3.55], [7.65, 2.63, 6.64], [7.74, 5.65, 6.73], [8.43, 0.5, 5.24], [4.27, 7.18, 4.92], [10.19, 4.63, 10.82], [0.21, 0.28, 1.72], [7.57, 6.05, 0.85]], "Sc": [[1.47, 1.84, 0.99], [2.53, 10.19, 9.34], [8.97, 1.17, 3.07], [6.51, 2.13, 1.6], [4.99, 10.66, 10.81], [9.54, 2.04, 6.05], [0.04, 9.81, 6.7], [3.16, 0.5, 6.13], [0.53, 5.42, 1.46], [8.49, 5.01, 4.92], [9.36, 2.82, 10.53]]}}, "density": {"method": "The volume that VASP's r²SCAN+rVV10 gave after the learned potential's quench.", "known_error": "It was 4% from the measured density (root mean square) in 45 oxide glasses and dense films.", "g_per_cm3": 7.85}, "thermal_conductivity": {"method": "Calculated by the harmonic theory of Allen and Feldman, in r²SCAN+rVV10 without spin, by our plane-wave PAW DFT code. That relaxed the cell's atoms again at its volume, to 0.003 eV/Å, and found its force constants by perturbation theory, at 500 eV and Γ. They were interpolated to 4×4×4 wavevectors, with the long-ranged forces of the Born charges. A mode's diffusivity sums its couplings to the others by the heat flux, and we gave that sum's delta function a Gaussian's standard deviation of 1.2 meV, which is four spacings of the lower half of the modes. The modes have Bose–Einstein statistics, and the structure is frozen at every temperature. Anharmonicity, the long free paths of sound waves, any electrons' heat and a film's interfaces are left out.", "known_error": "It usually reads low, and it failed its check on films. For about 55 bulk oxide glasses at room temperature, it gave a median 0.8 of the measured value, and 0.65 to 1.1 for eight in ten. About a quarter of those were measured as diffusivities, which we multiplied by our own heat capacities. For 19 oxide and nitride films the median was 0.8 too, but that range was 0.5 to 1.6, and it predicted the changes between one laboratory's films no better than assuming none. In–Zn and In–Ga–Zn oxides read 0.45 to 0.75, and no oxide of Hf or Zr could be checked. Other temperatures are nearly unchecked, and the cold values can be much lower still, as Si₃N₄'s was at 100 K.", "at_300_k_w_per_m_k": 0.832, "along_x_y_and_z_at_300_k_w_per_m_k": [0.888, 0.788, 0.821], "by_temperature_w_per_m_k": {"100 K": 0.393, "150 K": 0.554, "200 K": 0.677, "250 K": 0.768, "300 K": 0.832, "400 K": 0.913, "500 K": 0.958, "600 K": 0.985}}, "dielectric_response": {"method": "Perturbation theory in r²SCAN+rVV10 by our DFT code, on a shifted 2×2×2 mesh, with the ions' part from the harmonic modes at Γ. One soft mode can dominate that part in a cell.", "known_error": "These weren't themselves checked against measurements. In 356 oxide cells both constants were a median 2% above those of a method in VASP, whose static constant erred by about 25% against measured oxides. That one was 1.6 to 1.8 times too high for five of nine films with much La or Zr, and only 0.4 to 0.6 of the four highest measured constants, those of Nb₂O₅, SrTa₂O₆, LaLuO₃ and a bismuth borate.", "electronic_dielectric_constant": 4.87, "static_dielectric_constant": 24.4, "mean_born_charges_e": {"Al": 2.76, "Hf": 4.83, "N": -3.06, "O": -2.56, "Sc": 3.82}}, "notes_on_the_results": {"remarks": ["1 of the 6 melts showed Bragg peaks at first, and ended amorphous only when cooled again, faster."]}, "run_times": ["r²SCAN+rVV10 relaxation, perturbation theory with a field and Allen–Feldman sums in our DFT code (103 atoms): 1,016 s on 16 vCPUs (AMD EPYC)."]}